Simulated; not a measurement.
{"formula": "Y2SnSe4", "space_group": "C2/m", "property": "surface energy and band edges", "of": {"face": "(2 0 -1)", "termination": "Se, with Y at 0.18 Å beneath it as cut"}, "method": {"name": "r²SCAN+rVV10 on a slab, with HSE06 for the band edges that are marked so", "program": "dft", "known_error": "In our tests on ten faces, ionisation energies were on average 0.4 eV off in HSE06 and 0.8 in r²SCAN, and up to 1.1 and 1.7 too low (MgO), and seven faces' affinities 0.3 and 0.4 eV off on average, and up to 0.9 and 1.2; the surface energy is untested."}, "notes": ["The cut breaks 6.1 Y–Se (2.84 Å) bonds per nm², for the two new faces together.", "The slab is bare and stoichiometric. A learned potential (PET-OMat) chose its cut and starting positions, from which r²SCAN+rVV10 relaxed it, with its middle held. A reconstruction may have been missed.", "The values leave out spin–orbit coupling."], "caution": "The crystal's structure or ground state is in some doubt; see the notes after the results.", "values": {"surface_energy_J_per_m2": 0.52, "ionisation_energy_eV": 4.71, "electron_affinity_eV": 3.78, "ionisation_energy_hse06_eV": 4.83, "electron_affinity_hse06_eV": 3.6, "gap_at_face_eV": 0.92, "tensile_surface_stress_averaged_over_directions_N_per_m": 0.6, "outer_atoms_move_out_from_slab_middle_A": {"Se": 0.13}}, "structure": {"cell": {"a": 15.382, "b": 4.127, "c": 7.139, "beta": 115.51}, "sites": [["Y", "4i", 0.2691, 0, 0.2793], ["Sn", "2a", 0, 0, 0], ["Se", "4i", 0.1291, 0, 0.4522], ["Se", "4i", 0.3577, 0, 0.0036]], "relaxed_in": "r²SCAN+rVV10", "starting_structure": "a calculated one from the Alexandria database", "slab": {"atoms": 28, "thickness_A": 25.0, "surface_cell": {"a": 4.13, "b": 8.19, "gamma": 75.4}}}, "ground_state": {"method": "r²SCAN+rVV10", "program": "dft", "energy_above_hull_meV_per_atom": 70, "magnetic_order": "none"}, "notes_on_the_results": {"notes": ["The remaining notes are on the crystal's structure and ground state.", "At its size, the gap in r²SCAN+rVV10 is typically 20 to 40% too narrow, by our tests, and can be under half the real one."]}, "run_times": {"this_property": ["The learned potential PET-OMat, first guess at the structure, which DFT may not use (7 atoms): 7 s on 4 vCPUs (Intel Xeon).", "The learned potential PET-OMat, screening and relaxations of candidate slabs, 3 runs (at most 128 atoms): from 31 s (1 face) to 2.1 min (15 faces) on 16 vCPUs (AMD EPYC), summing to 3.3 min.", "r²SCAN+rVV10 relaxation in a fixed cell, 6 runs (cell with vacuum): from 18 s (21 atoms, 18 k-points, 8 steps) to 75 s (35 atoms, 12 k-points, 8 steps) on 16 vCPUs, summing to 4.9 min.", "r²SCAN+rVV10 single point, 9 runs: from 13 s (21 atoms, 28 k-points, cell with vacuum) to 93 s (56 atoms, 14 k-points, cell with vacuum) on 16 vCPUs, summing to 4.6 min.", "r²SCAN+rVV10 single point, 3 runs: from 22 s (7 atoms, 196 k-points) to 44 s (21 atoms, 8 k-points, cell with vacuum) on 4 vCPUs (Intel Xeon), summing to 94 s.", "r²SCAN+rVV10 single point with band energies, 3 runs (cell with vacuum): from 60 s (28 atoms, 28 k-points, bands at 32 k-points) to 1.7 min (56 atoms, 14 k-points, bands at 15 k-points) on 16 vCPUs (Intel Xeon), summing to 4.1 min.", "r²SCAN+rVV10 single point with band energies, 2 runs (7 atoms, bands at 1 k-point): 10 s (80 k-points) and 12 s (108 k-points) on 4 vCPUs (Intel Xeon).", "HSE06 single point with band energies (7 atoms, 80 k-points, bands at 4 k-points): 15 s on 16 vCPUs (AMD EPYC).", "HSE06 single point, 3 runs (cell with vacuum): from 37 s (21 atoms, 8 k-points) to 63 s (28 atoms, 6 k-points) on 16 vCPUs (AMD EPYC), summing to 2.6 min.", "Together these used 5.4 vCPU-hours.", "These runs were for 3 cuts of its faces together."]}}